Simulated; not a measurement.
{"step": "SiCl2F* → SiCl2* + F*", "face": "Mo₅Si₃(110)", "about": "Part of a network of reactions for the thermal atomic layer deposition of Mo5Si3 on itself. The slab was cut from the crystal at rev-vdW-DF2's lattice (a = 9.661, c = 4.905 Å), and is 6.8 Å thick, with its lowest 39% of atoms held and Si outermost. In rev-vdW-DF2 it had the lowest surface energy of 18 endings of 3 low-index faces that aren't polar, each in its smallest cell, at chemical potentials midway between those of the film's equilibria with its two neighbouring solids. In rev-vdW-DF2's tests of this slab with Cl, CO and an adatom, a finer k-mesh than the energies' moved an energy of adsorption by up to 0.01 eV (0.7%), a wider cell (where the site was the same) by 0.010 eV (0.5%), and more held layers by 0.11 eV (5.8%), where the percentages are of those energies' mean size.", "method": "Plane-wave PAW DFT in our DFT code. rev-vdW-DF2 made the structures and vibrations, from starts that learned potentials proposed, and r²SCAN+rVV10, optB88-vdW and RPBE are single points on those structures. optB88-vdW is close kin to rev-vdW-DF2, so their agreement shows little, and RPBE has no dispersion, so it binds large fragments too weakly. A star marks what is adsorbed. Each fragment is alone in its cell on a clean face, where a film that grows is crowded and rough. Energies are electronic, with no zero-point energy unless they say so. The slab is Mo30Si24, with its lowest 21 atoms held, in a cell of 1.01 nm² by 22.5 Å, with a dipole correction. Its k-mesh is 2×2 shifted for structures and 3×3 for energies, which are extrapolated from a Gaussian smearing of 0.2 eV. Each energy had a search for lower electronic states. rev-vdW-DF2's also tested for a magnet, and the other methods have spin only where it found one. Wavenumbers are with the slab held still, so by the reduced mass the stretch of a bond to one of its atoms is too low, by up to about half where that atom is much the lighter. Reactants and products are each at their lowest found, and apart, from runs that aren't among those timed here. Atoms count as bonded within 1.22 times the sum of their covalent radii plus 0.1 Å, and hollows of different stacking aren't told apart.", "search": "The learned potential PET-MAD began 18 scans and 40 guesses with the bonds half made, and refined the lowest, which it also tried at 24 other places. Another learned potential climbed from 32 copies of the lowest tops. DFT tried 1 of the lowest paths, and a lower one may exist. Moves between sites and conformers are taken to be faster than the step. One calculator jumped between all these structures, which is the likely cause of any warning on its trajectory's energy.", "known_errors": ["Against 15 barriers of small molecules on Ru, Rh, Ir and NiAl, derived from measurements (three are those of functionals that match molecular beams, one of them RPBE), the mean absolute error was 0.41 eV (46% of the mean size) in rev-vdW-DF2, 0.50 (55%) in r²SCAN+rVV10, 0.35 (39%) in optB88-vdW and 0.16 (18%) in RPBE. On average rev-vdW-DF2 put the 7 from the gas 0.56 eV (77%) too low, the 5 splittings on the surface 0.29 eV (31%) too low and the 3 recombinations 0.28 eV (22%) too high. In rev-vdW-DF2, 29 differences between them of over 0.2 eV (0.87 on average) were 58% off, and 86% had the right sign. So rev-vdW-DF2 missed our pass mark (0.2 eV and 25%, with differences under 50% off and 85% right in sign). RPBE met it. Trends between faces are barely tested. No measured case had a halogen, a precursor or a large ligand, or was on Mo or a silicide.", "A random 162 steps were searched again on PET-MAD alone, about three times as hard and from another seed. In rev-vdW-DF2 its top was over 0.1 eV lower (about 14% of a typical barrier) in 24, and that much higher in 11. Only 10 of the lower ones were converged saddles that lead to the products, and those were at most 0.5 eV lower.", "As a test of the program alone, VASP made r²SCAN+rVV10 single points on the same structures for 1099 steps of smaller fragments without spin. Its barriers differed from our DFT code's by a mean 0.004 eV (0.6% of their mean size), and by at most 0.03."], "outcome": "The top is a saddle that was converged on DFT's forces, with a negative curvature along its mode. DFT relaxations from its two sides gave the structures before and after it. Those could stop at 0.05 eV/Å, so either may be a shelf and no true minimum.", "top_above_the_reactants_eV": {"rev-vdW-DF2": 0.58, "r²SCAN+rVV10": 0.6, "optB88-vdW": 0.6, "RPBE": 0.45, "range": "0.15 eV, 27% of their mean size (0.02 eV without RPBE)"}, "reaction_energy_eV": {"rev-vdW-DF2": 0.01, "r²SCAN+rVV10": 0.01, "optB88-vdW": 0.0, "RPBE": -0.14, "range": "0.15 eV, of values near zero (0.01 eV without RPBE)", "signs": "too near zero to tell"}, "rates": {"about": "By transition-state theory, at kT/h over the highest in free energy of the top and the two sides, with no tunnelling, diffusion or count of equivalent paths. Where two fragments meet, a constant is per site, and is to be multiplied by both coverages. The adsorbate's atoms vibrate harmonically on a rigid slab, with imaginary modes and those under 50 cm⁻¹ raised to that, which understates the entropy of what is loosely bound.", "°C": [200, 300, 400], "forward": {"rev-vdW-DF2_zero_point_change_to_the_top_eV": -0.03, "rev-vdW-DF2_prefactor_over_the_top_at_300_°C_per_s": "5.8e+12", "log10_rate_constant_per_s": {"rev-vdW-DF2": [6.8, 7.9, 8.6], "r²SCAN+rVV10": [6.7, 7.7, 8.5], "optB88-vdW": [6.7, 7.8, 8.6], "RPBE": [8.2, 9.1, 9.6], "range": [1.5, 1.4, 1.1], "range_without_RPBE": [0.1, 0.2, 0.1]}}, "backward": {"rev-vdW-DF2_zero_point_change_to_the_top_eV": -0.01, "rev-vdW-DF2_prefactor_over_the_top_at_300_°C_per_s": "2.3e+12", "log10_rate_constant_per_s": {"rev-vdW-DF2": [6.3, 7.4, 8.1], "r²SCAN+rVV10": [6.2, 7.2, 8.0], "optB88-vdW": [6.1, 7.2, 8.0], "RPBE": [6.1, 7.2, 8.0], "range": [0.2, 0.2, 0.1], "range_without_RPBE": [0.2, 0.2, 0.1]}}}, "in_rev-vdW-DF2": {"apart": {"SiCl2F*": "Si to 1 Mo; Cl to 1 Mo", "SiCl2*": "Si to 2 Mo", "F*": "F to 1 Si"}, "along_the_path": {"before": {"eV_against_the_top_on_the_structures_mesh": -0.58, "parting_F1–Si2_Å": 1.62, "bonded": "Si to 1 Mo; Cl to 1 Mo"}, "top": {"eV_against_the_top_on_the_structures_mesh": 0.0, "parting_F1–Si2_Å": 2.0, "bonded": "F to 1 Si; Si to 1 Mo and 1 Si"}, "after": {"eV_against_the_top_on_the_structures_mesh": -0.65, "parting_F1–Si2_Å": 3.78, "bonded": "F to 1 Si; Si to 2 Mo"}}, "at_the_top": {"bonds_to_the_slab_Å": {"F1–Si(s)": [1.82], "Si2–Mo(s)": [2.44], "Si2–Si(s)": [2.85]}, "own_bonds_Å": {"F1–Si2": 2.0, "Si2–Cl3": 2.08, "Si2–Cl4": 2.07}, "bader_charge_e": -0.68, "bader_charges_e": {"F1": -0.89, "Si2": 1.67, "Cl3": -0.73, "Cl4": -0.73}, "work_function_eV": {"clean": 4.92, "with_it": 5.2}, "d_band_centre_of_the_bonded_atoms_when_clean_eV": -0.32, "largest_move_of_a_slab_atom_Å": 0.13, "wavenumbers_cm-1": "81i 36 64 68 116 129 200 213 256 421 507 522", "structure_Å": "F1 0.00 0.00 1.79; Si2 0.65 1.88 1.52; Cl3 2.45 1.53 2.50; Cl4 -0.53 2.78 2.96; Si(s) -0.21 -0.39 0.03; Mo(s) 0.27 2.01 -0.89"}}, "run_times": ["a search for a fragment's poses with the learned potential PET-MAD (58 atoms): 323 s on 16 vCPUs (AMD EPYC).", "a search for a step's saddles with the learned potential PET-MAD (58 atoms): 520 s on 16 vCPUs (AMD EPYC).", "rev-vdW-DF2 search for a saddle and its ends in our DFT code, with the learned potential PET-MAD choosing the steps (58 atoms): 356 s on 16 vCPUs (AMD EPYC).", "rev-vdW-DF2 relaxation of a slab in our DFT code (54 atoms): 20 s on 16 vCPUs (AMD EPYC).", "rev-vdW-DF2 single point on a slab in our DFT code, with a search for lower electronic states, 3 runs (54 to 58 atoms): 14 to 130 s each on 16 vCPUs (AMD EPYC, Intel Xeon).", "r²SCAN+rVV10 single point on a slab in our DFT code, with a search for lower electronic states, 2 runs (54 to 58 atoms): 94 to 105 s each on 16 vCPUs (AMD EPYC, Intel Xeon).", "optB88-vdW single point on a slab in our DFT code, with a search for lower electronic states, 2 runs (54 to 58 atoms): 19 to 29 s each on 16 vCPUs (AMD EPYC).", "RPBE single point on a slab in our DFT code, with a search for lower electronic states, 2 runs (54 to 58 atoms): 16 to 20 s each on 16 vCPUs (AMD EPYC).", "searches for saddles and their ends with a learned potential, and not DFT (58 atoms): 11 s on one shared H100.", "rev-vdW-DF2 force constants of an adsorbate by finite differences in our DFT code (58 atoms): 442 s on 16 vCPUs (AMD EPYC)."]}